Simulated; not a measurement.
{"formula": "C16H28Cl2N4PdS2", "space_group": "P-1", "property": "spin–orbit splittings at the band edges", "method": {"name": "r²SCAN with spin–orbit coupling", "program": "dft", "known_error": "In our tests on 11 semiconductors with no atom heavier than tellurium, r²SCAN's split-off energies were typically 5% under the measured ones (in Carrier and Wei, arXiv:cond-mat/0403409), while its gaps are usually too narrow, and its spin splittings have had only one test against measurement (Sakano et al., arXiv:1205.3005)."}, "notes": ["The bands, and so the gap, were made self-consistent with spin–orbit coupling, with no atom moved.", "The crystal has an inversion, which with time reversal keeps every level twofold, so no band's spins are split.", "Coordinates of k are in the reciprocal axes of the conventional cell.", "The remaining notes are on the crystal's structure and ground state.", "In a crystal of molecules, the gap in r²SCAN+rVV10 was typically 35 to 45% narrower than by G₀W₀ in our tests."], "structure": {"cell": {"a": 7.792, "b": 7.681, "c": 9.7, "alpha": 95.68, "beta": 91.93, "gamma": 115.22}, "sites": [["N", "2i", 0.0893, 0.7857, 0.751], ["N", "2i", 0.2479, 0.7932, 0.9378], ["H", "2i", -0.0511, 0.0462, 0.394], ["H", "2i", 0.0973, 0.2998, 0.4269], ["H", "2i", 0.0383, 0.6782, 0.1505], ["H", "2i", 0.1418, 0.1547, 0.2903], ["H", "2i", 0.1743, 0.5422, 0.1405], ["H", "2i", 0.1953, 0.6279, 0.6094], ["H", "2i", 0.3389, 0.9789, 0.1218], ["H", "2i", 0.3373, 0.3555, 0.6537], ["H", "2i", 0.4008, 0.6368, 0.8542], ["H", "2i", 0.4261, 0.0865, 0.6786], ["H", "2i", 0.4569, 0.8271, 0.0882], ["H", "2i", 0.4749, 0.1569, 0.5121], ["H", "2i", 0.4315, 0.4963, 0.3937], ["H", "2i", 0.4652, 0.5598, 0.2231], ["Pd", "1a", 0, 0, 0], ["C", "2i", 0.0322, 0.1762, 0.3463], ["C", "2i", 0.1182, 0.8499, 0.8882], ["C", "2i", 0.1809, 0.6863, 0.1692], ["C", "2i", 0.2001, 0.6902, 0.7148], ["C", "2i", 0.2999, 0.6943, 0.8333], ["C", "2i", 0.3191, 0.8323, 0.0838], ["C", "2i", 0.4883, 0.3875, 0.6673], ["C", "2i", 0.5152, 0.2063, 0.6232], ["S", "2i", 0.2395, 0.7608, 0.3543], ["Cl", "2i", 0.2733, 0.2834, 0.9919]], "relaxed_in": "r²SCAN+rVV10", "starting_structure": "a measured one from the Crystallography Open Database"}, "values": {"r²SCAN_gap_without_the_coupling_eV": 3.05, "r²SCAN_gap_with_the_coupling_eV": 3.03, "valence_top_at": "zone-boundary point k = (0.5, −0.5, 0.5)", "conduction_bottom_at": "zone-boundary point k = (0.5, −0.5, 0)", "valence_spin_splitting_meV": 0, "valence_spin_splitting_coefficient_α_eV_Å": 0, "conduction_spin_splitting_meV": 0, "conduction_spin_splitting_coefficient_α_eV_Å": 0}, "ground_state": {"method": "r²SCAN+rVV10", "program": "dft", "energy_above_hull_meV_per_atom": 186, "magnetic_order": "none"}, "notes_on_the_results": {"notes": ["Without the coupling, neither edge is a threefold level that lies clear of the other bands, so no split-off energy is given.", "The remaining notes are on the crystal's structure and ground state.", "Its volume ends 6% smaller than in the measured structure from which it began. The calculation leaves out thermal and zero-point expansion."]}, "run_times": {"this_property": ["r²SCAN single point, 2 runs (53 atoms): 8 s (18 k-points) and 16 s (80 k-points) on 16 vCPUs (AMD EPYC).", "r²SCAN single point with band energies, 2 runs (53 atoms, 18 k-points): 15 s (bands at 45 k-points) and 21 s (bands at 108 k-points) on 16 vCPUs (AMD EPYC).", "r²SCAN+SOC single point with band energies (53 atoms, 18 k-points, with a search for the band edges over many further k-points): 22 s on 16 vCPUs (AMD EPYC).", "Together these used 22 vCPU-minutes."]}}